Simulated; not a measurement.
{"formula": "BaLa2WO7", "space_group": "P2_1/c", "property": "orbital make-up of the electronic states", "method": {"name": "r²SCAN, with Löwdin's projections of the states", "program": "our DFT code", "known_error": "In our tests on 61 crystals, our DFT code and VASP agreed within 0.05 eV on a centre and 1 point on a share nine times in ten, but another choice of orbitals often changes a share by 10 to 60% of itself, and typically moves a centre by 0.1 eV, or by 0.3 for an early metal's d and 0.7 for a metal's p."}, "notes": ["Our DFT code projects the states on free atoms' orbitals, made orthogonal by Löwdin's method, and our own script averages over energy, so counts and shares are approximate.", "A shell's centre is the mean energy of the middle 80% of its filled states, over all its element's atoms, and its marks are the means around their 10% and 90% points. Its count includes its share of the bonds, so a formally empty shell has one too.", "What a shell has below the lowest energy that is counted, as in the 2s bands of N, O and F, is left out, so its count can be short.", "Energies are from the valence-band top, and states are counted down to −12 eV, or −17 for Ba 5p. A shell may have gaps between its marks, so its centre is a mean and needn't be a level. Weight in a distant band can pull a mark far out, and the centre too.", "The shares of the highest filled and the lowest empty state are means over any states that are degenerate with them. Those within 0.3 eV can differ, since a flatter band nearby can outweigh that state.", "The rest of the states lies in shells that aren't named, such as most elements' outer s, or in no orbital, as between the atoms. Most metals' empty p shells aren't projected on, so their neighbours' counts and shares take in part of that weight.", "The empty d shell of Ba is projected on for the shares, and not for the counts.", "The d shells of Ba and La are wide enough to take in part of the neighbours' states, so their weight in the filled states can be too high.", "The f shell of La is empty in the free atom, so its count is mixed in from other states, and its weight in the filled states depends much on the projection.", "r²SCAN puts the empty f levels of La too low, so their share of the lowest empty states can be too high.", "These states are calculated without spin–orbit coupling, which would split Ba 5p and W 5d.", "The remaining notes are on the crystal's structure and ground state.", "In a wide-gap oxide of Ti, V, Nb, Ta, Mo or W, the gap in r²SCAN is typically 0 to 15% below the measured edge of absorption, by our tests."], "structure": {"cell": {"a": 8.906, "b": 5.84, "c": 12.882, "beta": 105.07}, "sites": [["Ba", "4e", 0.0177, 0.0173, 0.3654], ["La", "4e", 0.3042, 0.5127, 0.4162], ["La", "4e", 0.4332, 0.0176, 0.6319], ["W", "4e", 0.2182, 0.0264, 0.1616], ["O", "4e", 0.0045, 0.0262, 0.1572], ["O", "4e", 0.1932, 0.2383, 0.0418], ["O", "4e", 0.2051, 0.7306, 0.5692], ["O", "4e", 0.2423, 0.1891, 0.7479], ["O", "4e", 0.2649, 0.6458, 0.7927], ["O", "4e", 0.4425, 0.047, 0.1784], ["O", "4e", 0.4948, 0.2381, 0.4901]], "relaxed_in": "r²SCAN", "starting_structure": "a calculated one from the Materials Project"}, "values": {"filled_shells": {"Ba 5p": {"electrons_per_atom": 5.9, "centre_eV": -10.75, "lower_mark_eV": -11.1, "upper_mark_eV": -9.5}, "La 5d": {"electrons_per_atom": 1.1, "centre_eV": -2.23, "lower_mark_eV": -4.2, "upper_mark_eV": -0.8}, "La 4f": {"electrons_per_atom": 0.2, "centre_eV": -1.21, "lower_mark_eV": -3.2, "upper_mark_eV": -0.3}, "W 5d": {"electrons_per_atom": 3.0, "centre_eV": -4.03, "lower_mark_eV": -4.4, "upper_mark_eV": -3.3}, "O 2p": {"electrons_per_atom": 4.9, "centre_eV": -1.85, "lower_mark_eV": -4.1, "upper_mark_eV": -0.4}}, "shares_within_0.3_eV_of_the_valence_band_top_percent": {"O 2p": 91, "La 5d": 2, "La 4f": 2, "Ba 5d": 1, "the rest": 4}, "shares_within_0.3_eV_of_the_conduction_band_bottom_percent": {"W 5d": 58, "O 2p": 22, "La 5d": 8, "Ba 5d": 5, "La 4f": 4, "the rest": 4}, "shares_of_the_highest_filled_state_percent": {"O 2p": 92, "La 5d": 2, "La 4f": 1, "W 5d": 1, "Ba 5d": 1, "the rest": 4}, "shares_of_the_lowest_empty_state_percent": {"W 5d": 56, "O 2p": 19, "La 5d": 11, "Ba 5d": 6, "La 4f": 3, "the rest": 5}}, "ground_state": {"method": "r²SCAN", "program": "our DFT code", "energy_above_hull_meV_per_atom": 0, "magnetic_order": "none"}, "notes_on_the_results": {"notes": ["The highest energy at which Ba 5p holds most of the states is −10.31 eV, and the next band begins 5.75 eV above that."]}, "run_times": {"this_property": ["Our DFT code, r²SCAN single point with density of states, 2 runs (44 atoms, 45 k-points, 350-point k-mesh for the density of states): 2.9 to 3.0 min each on 16 vCPUs (AMD EPYC).", "Of these, the runs added for the analysis of the shells (methods run: r²SCAN) used 48 vCPU-minutes.", "Of these, the runs added for the analysis of the band edges (methods run: r²SCAN) used 46 vCPU-minutes.", "A calculation may also rest on runs that weren't added for it."]}}